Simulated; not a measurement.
{"property": "XPS core-level shifts at a defect", "host": "zinc-blende AlAs", "formula": "AlAs", "space_group": "F-43m", "defect": "Be on a site of Al next to Si on a site of Al", "symbol": "Be_Al–Si_Al(0)", "charge": 0, "series": ["Core-level shifts of Be in zinc-blende AlAs", "Core-level shifts of Si in zinc-blende AlAs", "Core-level shifts of the host's atoms around a guest on a site of Al next to Si on a site of Al in zinc-blende AlAs"], "method": "Every value is calculated by DFT, and not measured, in the plane-wave PAW program VASP 6.6.1. The cell has 216 sites, on a lattice from r²SCAN in our DFT code, with one mean-value k-point, a cutoff of 320 eV and the PAW files Al_GW, As_GW, Be_GW and Si_GW. The start is the lowest state of this charge in an earlier search of many sites, shapes and spins, in r²SCAN and HSE06. Its relaxation is in the meta-GGA r²SCAN, as a closed shell. That state's bonds, charges and core levels are used to choose at most three atoms, within 5.5 Å of the defect. On that structure, r²SCAN, the screened hybrid HSE06 and the GGA PBEsol give each one's binding energy as the difference of two total energies (ΔSCF), without and with a whole core hole. Its electron leaves the cell, the valence electrons relax, and the atoms and the other core electrons are held. The hole has no spin, and there is no spin–orbit coupling. Such an energy holds a constant of the PAW file, so only its shift is given, from a reference in the same supercell. Our own code aligns each cell with the perfect one by its far atoms' core levels, and takes out the potential of a charged defect's images, as Kumagai and Oba's point charges (Phys. Rev. B 89, 195205) in the crystal's calculated static permittivity. Bader charges are from critic2, with the smooth valence density summed in the whole density's basins, so they can differ from all-electron ones. The warm-ups start from neutral atoms' density, which in a charged cell draws a harmless warning from VASP's mixer (BRMIX).", "definitions": "A positive shift is to a higher binding energy. It's that between two peaks of one sample, with one Fermi level, in the limit of few defects. A defect that moves the Fermi level also moves all the peaks together, which isn't counted. A charged defect's own potential is counted, with no screening by free carriers or by a nearby defect of the other sign. The initial-state part is from the Kohn–Sham core level in the ground state, and the screening part is the rest, which is negative where the electrons screen the hole better than at the reference. The final state is the one that an SCF with a closed shell reached, and there are no satellites, widths or intensities. Few atoms lie beside a dilute defect, so a shift doesn't show that its peak could be seen. A small v is a vacancy.", "lab_check": "This method missed its lab check, whose mark was a mean miss of 25%. On 36 shifts of a host's atom with one or two known bonds changed, r²SCAN's mean miss was 0.63 eV, or 56% of the measured shifts' mean size (59% in HSE06 and 52% in PBEsol). Of the 34 that were measured at 0.3 eV or more, it gave 33 the right sign and 1 almost no shift, but it gave the smaller shift of Si–H in silicon the wrong sign. All are lines of O, C, Si, Ge or As, so no metal's line was checked, and none was measured at a lone defect in a bulk crystal. They are of the same bond at a surface, at an interface or in a film, where its strain, screening and charge differ. Our shift was too large in 13 of the 14 where our defect was charged (mostly O–H), and too small in 15 of the 22 where it was neutral. On 6 shifts between two forms of a guest, mostly in heavily doped or implanted samples, r²SCAN's mean miss was 2.55 eV (89%), with every sign right. Most of that miss is from two shifts in SiO₂ between forms of opposite charge, which it made about 2.5 times too large.", "known_error": "In our tests in r²SCAN, a cell about twice as large moved 35 shifts at 16 charged defects by a mean 0.02 eV (1.5% of their mean size) and at most 0.08, and 12 shifts at 6 neutral ones by a mean 0.04 eV (6%) and at most 0.15, at a deep defect in silicon. A cutoff of 600 eV with harder PAW files for the light elements moved 20 shifts by a mean 0.01 eV (0.7%). Like atoms' core levels in the perfect cells differ by up to 0.04 eV, and mostly by under 0.01, so a shift of under 0.1 eV means little. Searching 61 defects again, with three times the random moves, found a lower state at 7 of their 183 stable charges (4%).", "notes": ["With one k-point, atoms that should be alike beside a deep defect in silicon can differ in their places and shifts, and the most shifted of them is the one given. This host has shown the same error.", "For Be 1s, r²SCAN's initial-state shifts are rough, and so are its screening parts. The whole shifts aren't affected.", "In our tests on a few gas molecules, the frozen core of this PAW file for Si made Si 2p shifts about 10% larger than all-electron ΔSCF's in PySCF with bonds to F or Cl, and about 20% with bonds to O.", "This PAW file for As freezes the shallow 3d shell that holds the hole, which can put its shifts off, above all beside O or F. "], "lines": [{"line": "Be 1s", "atom": "Be1", "which": "the defect's own Be", "neighbours_in_r²SCAN": "4 As at 2.29 to 2.35 Å", "Bader_charge_in_r²SCAN_e": 1.53, "against": "the line of Be_Al(-1) in the same crystal", "note": "With the hole in the reference the far atoms feel only part of the charge that they do of a hole in the perfect crystal (73% in r²SCAN). So some charge may have fallen towards that hole, or another final state may lie close by, and this shift is less sure.", "shift_eV": {"r²SCAN": 0.37, "HSE06": 0.37, "PBEsol": 0.35}, "agreement_between_methods": "The three methods agree on the sign. They span 0.02 eV, or 6% of their mean size.", "alignment_and_images_included_in_r²SCAN_eV": 0.23, "reference_sites_in_r²SCAN": [{"neighbours": "4 As at 2.31 Å", "Bader_charge_e": 1.53}]}, {"line": "Si 2p", "atom": "Si2", "which": "the defect's own Si", "neighbours_in_r²SCAN": "4 As at 2.38 to 2.41 Å", "Bader_charge_in_r²SCAN_e": 1.2, "against": "the line of Si_Al(+1) in the same crystal", "note": "With the hole in the reference the far atoms feel only part of the charge that they do of a hole in the perfect crystal (72% in r²SCAN). So some charge may have fallen towards that hole, or another final state may lie close by, and this shift is less sure.", "shift_eV": {"r²SCAN": -0.36, "HSE06": -0.37, "PBEsol": -0.34}, "agreement_between_methods": "The three methods agree on the sign. They span 0.03 eV, or 8% of their mean size.", "parts_in_r²SCAN_eV": {"initial_state": -0.37}, "alignment_and_images_included_in_r²SCAN_eV": -0.25, "reference_sites_in_r²SCAN": [{"neighbours": "4 As at 2.40 Å"}]}, {"line": "As 3d", "atom": "As6", "which": "the As whose bonds the defect changes most, or one of several such, which is on or near a site of its own, 2.4 Å from the nearest part of the defect", "neighbours_in_r²SCAN": "1 Be at 2.35 Å, 1 Si at 2.38 Å and 2 Al at 2.49 Å", "Bader_charge_in_r²SCAN_e": -1.59, "against": "the line of As in the perfect crystal", "shift_eV": {"r²SCAN": 0.23, "HSE06": 0.24, "PBEsol": 0.21}, "agreement_between_methods": "The three methods agree on the sign. They span 0.03 eV, or 13% of their mean size.", "parts_in_r²SCAN_eV": {"initial_state": 0.29, "screening": -0.06}, "alignment_and_images_included_in_r²SCAN_eV": -0.02, "reference_sites_in_r²SCAN": [{"neighbours": "4 Al at 2.46 Å", "Bader_charge_e": -1.99}]}], "structure_in_r²SCAN": {"shape": "One Be lies on a 4-fold site of Al, with 4 As at 2.29 to 2.35 Å. One Si lies on a 4-fold site of Al, with 4 As at 2.38 to 2.41 Å. Those two atoms are 3.95 Å apart.", "largest_force_eV_per_Å": 0.02, "triplet_above_the_closed_shell_at_this_structure_and_k_point_eV": 2.05, "nearest_and_most_shifted_atoms": {"columns": "atom, x, y and z (Å from the defect's middle), Bader charge (e), and initial-state shift (eV; Al 2p, As 3d, Be 1s and Si 2p) from its own site in the perfect crystal, or for one of the defect's own atoms from its reference", "rows": ["Be1 0.029 -1.398 1.398 +1.53 +0.36", "Si2 -0.029 1.398 -1.398 +1.20 -0.37", "As3 1.322 -2.742 0.072 -1.99 -0.30", "As4 1.323 -0.074 2.744 -1.99 -0.30", "As5 -1.341 -2.712 2.714 -1.98 -0.31", "As6 -1.305 -0.026 0.027 -1.59 +0.29", "As7 1.372 0.050 -2.803 -1.67 +0.52", "As8 1.371 2.804 -0.048 -1.65 +0.52", "As9 -1.389 2.803 -2.802 -1.68 +0.56", "Al10 2.789 1.358 1.430 +1.98 +0.00", "Al11 2.789 -1.430 -1.358 +1.98 +0.00", "Al12 -2.807 1.426 1.380 +1.98 +0.02", "Al13 -2.806 -1.380 -1.426 +1.98 +0.02", "Al14 2.791 -1.384 4.203 +1.99 -0.14", "Al15 2.791 -4.204 1.384 +1.99 -0.14", "Al16 -0.034 -4.186 4.186 +1.98 -0.12", "Al17 0.018 4.265 -4.265 +1.98 +0.16"]}, "references": {"Be_Al(-1)": "One Be lies on a 4-fold site of Al, with 4 As at 2.31 Å.", "Si_Al(+1)": "One Si lies on a 4-fold site of Al, with 4 As at 2.40 Å."}, "primitive_cell_Å": ["2.8394 -2.8394 0.0000", "-2.8394 0.0000 -2.8393", "2.8394 2.8394 0.0000"], "supercell_matrix": [[-3, -6, -3], [-3, 0, 3], [-3, 0, -3]], "nearest_image_Å": 17}, "run_times": ["r²SCAN relaxation in VASP, with core levels and a triplet's single point, 3 runs (216 atoms): 787 to 1,244 s each on 16 vCPUs (AMD EPYC).", "r²SCAN relaxation of the perfect cell in VASP, with core levels (216 atoms): 472 s on 16 vCPUs (AMD EPYC).", "r²SCAN single point in VASP, and its Bader charges in critic2, 4 runs (216 atoms): 259 to 383 s each on 16 vCPUs (AMD EPYC).", "r²SCAN single points without a core hole and with each, in VASP, from a semilocal warm-up, 4 runs (216 atoms): 664 to 2,674 s each on 16 vCPUs (AMD EPYC).", "HSE06 single point without a core hole, in VASP, from a semilocal warm-up, 4 runs (216 atoms): 947 to 1,664 s each on 16 vCPUs (AMD EPYC, Intel Xeon).", "HSE06 single point with a core hole, in VASP, from a semilocal warm-up, 6 runs (216 atoms): 1,443 to 2,005 s each on 16 vCPUs (AMD EPYC, Intel Xeon).", "PBEsol single points without a core hole and with each, in VASP, from a semilocal warm-up, 4 runs (216 atoms): 293 to 666 s each on 16 vCPUs (AMD EPYC).", "PBEsol single point without a core hole, in VASP, from a semilocal warm-up (216 atoms): 310 s on 16 vCPUs (AMD EPYC)."]}